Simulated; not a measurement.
{"material": "amorphous SiO₂/largely crystalline HfO₂ with an oxide layer of 75% Ac and 25% Ce", "family": "dipole layers between amorphous silica and largely crystalline hafnia", "design": {"dopant": "Ac", "codopant": "Ce", "share": 25}, "added_cations_1e14_per_cm2": {"Ac": 5.44, "Ce": 1.81}, "method": "Learned potentials made this structure. NEP89 quenched the two films, and PET-MAD relaxed them, and then, with every mass set to 25 u, melted the middle of the stack at 5000 K, held it at 3200 K for 4.5 ps, cooled it to 1400 K in 9 ps and then to 100 K, and relaxed it. r²SCAN at 500 eV (PAW, Γ point, dipole correction) then relaxed it for up to 12 steps, towards 0.12 eV/Å. Atoms tagged 0 stayed where the potentials put them, and those tagged 2 moved as one body. The undoped stacks' and crystalline oxides' values were calculated beforehand in the DFT code, with the same PAW files. A threshold shift is the vacuum step of a blank, which is the same stack with a layer of HfO₂, less this stack's.", "check_against_measurements": "This method missed its check: for six elements, differences between mean shifts were 0.32 V off, where 0.25 was allowed and predicting no change gives 0.44. That supports a large change's direction, and not its size. The other quantities are unchecked. No measured shift was compared for Ac. No measured shift was compared for Ce.", "limits": "There is no silicon channel, gate metal or fixed charge, and the layer was put at the interface by hand. The potentials have no explicit long-range electrostatics. PET-MAD's energies favour large dipoles more than r²SCAN's do, so it probably exaggerates differences between layers. The slab's free faces can set its gap. The melt's height is fixed by an assumed volume for each oxide, which the added thickness mostly repeats.", "note": "This is one small glass. Its step scatters from glass to glass by 0.6 to 1.2 V, depending on the layer, so only the mean of many is a prediction. A state's shares are as the DFT code divides it among the atoms, and another division would give other shares.", "zero_of_the_shifts": "The blank only adds HfO₂ to HfO₂, which should shift nothing, yet its vacuum step lies 0.26 ± 0.05 V from that of the stack with no layer, for an unknown cause. So the zero of these shifts is unsure by about that much, and those from the blank were mostly more negative than the measured ones.", "threshold_shift_of_all_cells_V": {"mean": -0.518, "standard_error": 0.067, "cells": 126, "mean_from_the_stack_with_no_layer": -0.249}, "r2SCAN": {"vacuum_step_hafnia_less_silica_eV": -0.921, "slab_gap_eV": 1.044, "highest_filled_state_shares": {"O": 0.93, "Si": 0.0, "Hf": 0.03, "Ac": 0.03, "Ce": 0.0}, "lowest_empty_state_shares": {"O": 0.03, "Si": 0.0, "Hf": 0.0, "Ac": 0.0, "Ce": 0.97}, "threshold_shift_V": -0.309, "largest_force_left_eV_per_angstrom": 3.159, "dopants": {"Ac": {"effective_coordination_number": 5.79, "oxygen_bond_angstrom": 2.533, "share_of_its_oxygens_on_Si": 0.26, "share_of_its_oxygens_on_Hf": 0.67}, "Ce": {"effective_coordination_number": 2.6, "oxygen_bond_angstrom": 1.984, "share_of_its_oxygens_on_Si": 0.33, "share_of_its_oxygens_on_Hf": 0.33}}, "Si_O_Si_bridges": 44, "oxygens_on_one_Si": 8, "O_O_bonds": 0}, "structure_from_the_learned_potentials": {"cell_angstrom": [10.5, 10.5, 30.0], "elements": "O Si O O Si Si O O O O O Si O Si O Si O O Si O O O O Si Si O Si O Si O Si O O O Si Si O O Si O O O Si O Si O Si Si Si O O O Si Si O O O Si O O O O O O O Si O O O O O O O O O Hf Hf O O O O O O O O Hf O O O O O O O Hf O O O O O O Hf Hf O O O O Hf O Hf Hf O O O Hf Hf O O O O Hf O O O Hf O Hf O O O Hf Hf Hf O Hf O Hf O Hf Hf Hf Hf O O Hf O O Ac O Ac O O Ac O O O O O Ac O O O Ac Ac Ce Ce", "tags": "100000110010011000101101101111001010101110010001001100001110001000001010212211122222122112221212211112211111122111121221112122222222221111221111111111111111111111111", "positions_angstrom": [[8.566, 9.385, 9.809], [5.124, 1.172, 6.418], [5.323, 3.706, 8.756], [8.865, 1.651, 6.121], [7.66, 2.62, 6.64], [10.136, 1.412, 7.091], [9.937, 10.235, 11.942], [3.684, 0.472, 10.666], [8.237, 4.099, 6.388], [4.528, 6.225, 8.762], [0.547, 7.913, 12.994], [8.641, 9.618, 8.248], [7.549, 8.554, 5.396], [3.339, 1.168, 12.137], [4.218, 4.846, 12.743], [0.167, 6.698, 8.782], [8.772, 8.165, 7.546], [3.753, 8.69, 9.223], [2.907, 10.005, 9.614], [9.89, 0.076, 7.97], [10.29, 3.929, 10.524], [7.65, 2.489, 12.841], [0.75, 8.021, 7.986], [10.08, 7.247, 11.941], [0.878, 0.17, 11.339], [2.434, 0.303, 8.282], [8.549, 9.571, 11.399], [8.599, 8.008, 11.931], [3.156, 4.272, 11.73], [3.316, 4.433, 10.13], [5.025, 7.752, 8.807], [9.002, 6.321, 5.578], [6.162, 1.987, 10.523], [10.246, 2.674, 8.12], [0.626, 3.579, 14.817], [6.013, 2.256, 8.953], [8.301, 1.516, 20.686], [3.163, 4.462, 7.359], [10.096, 2.478, 9.798], [1.727, 5.075, 12.004], [8.717, 1.903, 10.412], [3.552, 1.296, 6.038], [1.809, 5.321, 7.057], [1.889, 0.459, 12.555], [9.44, 5.14, 6.606], [1.423, 5.681, 8.61], [2.34, 0.419, 6.672], [0.265, 4.43, 12.006], [8.935, 7.883, 5.938], [7.305, 10.165, 7.524], [1.538, 9.526, 10.39], [0.116, 3.377, 13.206], [4.047, 4.688, 8.751], [1.264, 8.144, 6.437], [5.156, 1.198, 8.056], [0.493, 4.634, 6.336], [6.219, 7.763, 9.88], [7.466, 1.718, 11.466], [0.716, 1.472, 10.367], [9.471, 5.82, 8.084], [0.996, 1.225, 6.266], [10.416, 8.448, 5.533], [9.731, 5.692, 12.33], [2.024, 6.709, 6.19], [6.22, 2.295, 5.928], [6.49, 9.203, 6.475], [7.465, 2.416, 8.244], [5.609, 8.139, 7.331], [10.304, 7.067, 10.306], [2.268, 9.375, 6.15], [2.873, 2.702, 11.903], [5.518, 10.246, 5.741], [4.301, 4.979, 24.554], [6.785, 6.846, 17.266], [6.785, 10.228, 22.786], [8.26, 3.228, 24.173], [7.023, 8.323, 15.702], [8.996, 7.415, 15.383], [2.65, 8.802, 20.657], [1.535, 3.225, 22.787], [4.303, 8.477, 24.55], [6.782, 3.229, 22.79], [9.507, 3.237, 22.586], [4.303, 1.478, 24.551], [3.24, 4.903, 20.69], [5.67, 4.979, 23.08], [4.26, 10.23, 22.593], [10.291, 6.913, 18.79], [10.328, 10.185, 15.47], [1.535, 6.725, 22.789], [1.861, 1.473, 24.601], [9.555, 1.48, 24.539], [3.709, 1.486, 20.359], [0.422, 4.976, 23.072], [3.691, 5.582, 16.781], [7.115, 8.479, 24.601], [1.86, 4.973, 24.602], [9.389, 2.635, 18.461], [8.226, 4.794, 20.179], [2.359, 7.027, 18.937], [4.194, 10.039, 20.391], [0.425, 8.474, 23.07], [4.256, 6.73, 22.595], [5.644, 3.342, 17.979], [10.39, 8.446, 21.049], [7.944, 8.003, 20.156], [5.487, 5.228, 17.517], [2.191, 3.388, 15.14], [3.381, 9.315, 16.789], [0.425, 1.474, 23.069], [7.116, 1.477, 24.6], [6.463, 6.98, 14.231], [9.858, 10.116, 19.089], [8.642, 9.994, 20.603], [2.463, 3.045, 20.563], [1.861, 8.476, 24.601], [1.965, 7.975, 15.809], [6.784, 6.728, 22.791], [1.538, 10.226, 22.784], [3.686, 6.819, 20.444], [0.675, 1.958, 20.887], [1.89, 3.256, 18.686], [9.554, 4.98, 24.546], [9.285, 6.422, 20.449], [9.555, 8.477, 24.541], [8.261, 6.726, 24.174], [4.255, 3.234, 22.595], [9.508, 6.729, 22.585], [7.113, 4.978, 24.604], [3.006, 3.224, 24.179], [8.261, 10.227, 24.171], [5.672, 1.478, 23.079], [9.511, 10.229, 22.585], [3.007, 10.224, 24.177], [5.257, 8.343, 20.966], [9.456, 3.153, 20.389], [1.803, 9.743, 18.045], [0.98, 8.521, 19.361], [3.007, 6.724, 24.179], [5.673, 8.479, 23.079], [6.373, 8.279, 18.894], [0.236, 4.895, 20.946], [7.114, 9.467, 17.399], [0.172, 8.361, 14.986], [7.132, 1.767, 15.776], [7.402, 0.095, 11.819], [4.158, 6.452, 14.536], [4.49, 9.261, 18.52], [4.55, 2.403, 15.215], [0.12, 5.039, 15.304], [5.832, 4.671, 15.495], [1.406, 5.35, 17.532], [7.698, 9.756, 14.463], [5.207, 6.45, 19.216], [4.442, 1.103, 13.254], [4.893, 8.502, 15.727], [10.209, 2.441, 15.536], [7.145, 1.547, 18.244], [6.569, 10.246, 19.892], [3.363, 0.681, 16.334], [7.062, 5.226, 11.894], [7.878, 5.195, 14.329], [0.731, 1.312, 17.536], [7.511, 6.104, 10.334], [8.599, 1.044, 14.539]]}, "structure_after_r2SCAN": {"cell_angstrom": [10.5, 10.5, 30.0], "elements": "O Si O O Si Si O O O O O Si O Si O Si O O Si O O O O Si Si O Si O Si O Si O O O Si Si O O Si O O O Si O Si O Si Si Si O O O Si Si O O O Si O O O O O O O Si O O O O O O O O O Hf Hf O O O O O O O O Hf O O O O O O O Hf O O O O O O Hf Hf O O O O Hf O Hf Hf O O O Hf Hf O O O O Hf O O O Hf O Hf O O O Hf Hf Hf O Hf O Hf O Hf Hf Hf Hf O O Hf O O Ac O Ac O O Ac O O O O O Ac O O O Ac Ac Ce Ce", "tags": "100000110010011000101101101111001010101110010001001100001110001000001010212211122222122112221212211112211111122111121221112122222222221111221111111111111111111111111", "positions_angstrom": [[8.651, 9.349, 9.795], [5.124, 1.172, 6.418], [5.323, 3.706, 8.756], [8.865, 1.651, 6.121], [7.66, 2.62, 6.64], [10.136, 1.412, 7.091], [10.049, 10.211, 11.987], [3.764, 0.597, 10.554], [8.237, 4.099, 6.388], [4.528, 6.225, 8.762], [0.565, 7.75, 12.978], [8.641, 9.618, 8.248], [7.549, 8.554, 5.396], [3.574, 1.172, 12.1], [4.296, 5.496, 11.947], [0.167, 6.698, 8.782], [8.772, 8.165, 7.546], [3.753, 8.69, 9.223], [2.949, 10.034, 9.608], [9.89, 0.076, 7.97], [10.466, 3.926, 10.475], [7.719, 2.184, 12.971], [0.75, 8.021, 7.986], [10.1, 7.119, 11.898], [0.981, 0.225, 11.382], [2.434, 0.303, 8.282], [8.704, 9.513, 11.355], [8.649, 7.956, 11.922], [3.291, 4.391, 11.501], [3.193, 4.194, 9.96], [5.025, 7.752, 8.807], [9.002, 6.321, 5.578], [6.248, 1.976, 10.527], [10.246, 2.674, 8.12], [0.467, 3.021, 14.716], [6.013, 2.256, 8.953], [8.256, 0.749, 20.446], [3.163, 4.462, 7.359], [10.176, 2.49, 9.79], [1.841, 4.945, 12.018], [8.798, 1.94, 10.446], [3.552, 1.296, 6.038], [1.809, 5.321, 7.057], [2.035, 0.673, 12.522], [9.44, 5.14, 6.606], [1.423, 5.681, 8.61], [2.34, 0.419, 6.672], [0.336, 4.344, 11.994], [8.935, 7.883, 5.938], [7.305, 10.165, 7.524], [1.648, 9.559, 10.479], [0.246, 3.153, 13.065], [4.047, 4.688, 8.751], [1.264, 8.144, 6.437], [5.156, 1.198, 8.056], [0.493, 4.634, 6.336], [6.168, 7.831, 9.955], [7.555, 1.645, 11.466], [0.794, 1.485, 10.367], [9.471, 5.82, 8.084], [0.996, 1.225, 6.266], [10.416, 8.448, 5.533], [9.742, 5.558, 12.334], [2.024, 6.709, 6.19], [6.22, 2.295, 5.928], [6.49, 9.203, 6.475], [7.465, 2.416, 8.244], [5.609, 8.139, 7.331], [10.448, 7.06, 10.329], [2.268, 9.375, 6.15], [3.536, 2.867, 12.162], [5.518, 10.246, 5.741], [4.225, 4.204, 24.333], [6.896, 6.104, 17.001], [6.71, 9.453, 22.566], [8.184, 2.454, 23.953], [7.107, 7.632, 15.428], [9.061, 6.912, 15.12], [2.615, 8.172, 20.325], [1.46, 2.45, 22.567], [4.227, 7.702, 24.33], [6.707, 2.454, 22.57], [9.432, 2.462, 22.365], [4.228, 0.703, 24.33], [3.19, 4.19, 20.431], [5.595, 4.204, 22.86], [4.185, 9.455, 22.373], [10.244, 6.17, 18.595], [10.168, 9.672, 15.49], [1.46, 5.95, 22.569], [1.785, 0.698, 24.38], [9.48, 0.706, 24.319], [3.699, 0.736, 20.255], [0.346, 4.201, 22.852], [3.674, 4.626, 16.662], [7.039, 7.705, 24.381], [1.784, 4.198, 24.382], [9.425, 1.932, 18.23], [8.18, 4.03, 19.939], [2.342, 6.324, 18.702], [4.271, 9.299, 20.161], [0.349, 7.699, 22.85], [4.181, 5.956, 22.375], [5.566, 2.611, 17.796], [10.331, 7.676, 20.821], [7.89, 7.25, 19.9], [5.542, 4.512, 17.327], [1.82, 2.415, 15.385], [3.322, 8.58, 16.544], [0.35, 0.7, 22.849], [7.04, 0.702, 24.38], [6.563, 6.371, 13.803], [9.833, 9.388, 18.894], [8.622, 9.227, 20.378], [2.466, 2.291, 20.451], [1.785, 7.702, 24.381], [2.194, 7.318, 15.297], [6.709, 5.953, 22.571], [1.462, 9.451, 22.564], [3.654, 6.116, 20.188], [0.638, 1.191, 20.696], [1.955, 2.406, 18.573], [9.478, 4.206, 24.326], [9.217, 5.666, 20.228], [9.48, 7.702, 24.321], [8.186, 5.952, 23.954], [4.18, 2.459, 22.375], [9.432, 5.954, 22.365], [7.038, 4.203, 24.383], [2.93, 2.449, 23.959], [8.186, 9.452, 23.951], [5.597, 0.703, 22.859], [9.436, 9.454, 22.365], [2.932, 9.45, 23.956], [5.212, 7.564, 20.768], [9.427, 2.382, 20.17], [1.482, 8.76, 17.41], [0.916, 7.799, 19.091], [2.932, 5.949, 23.959], [5.598, 7.704, 22.858], [6.372, 7.54, 18.609], [0.18, 4.13, 20.72], [7.136, 8.755, 17.139], [0.272, 7.902, 14.947], [6.852, 1.061, 15.639], [7.481, -0.025, 11.738], [4.183, 5.872, 14.452], [4.433, 8.472, 18.283], [4.375, 1.872, 15.233], [0.193, 4.513, 15.293], [5.813, 4.066, 15.286], [1.397, 4.504, 17.491], [7.504, 9.134, 14.079], [5.18, 5.763, 18.952], [4.663, 0.735, 13.154], [4.97, 7.758, 15.588], [9.726, 2.085, 15.203], [7.141, 0.822, 18.049], [6.484, 9.478, 19.654], [3.409, -0.019, 16.332], [6.907, 4.335, 11.964], [7.943, 4.486, 14.413], [0.803, 0.648, 17.202], [6.613, 5.987, 11.312], [8.4, 0.435, 14.482]]}, "run_times": ["melt and quench of 2 cells with the learned potential PET-MAD, 64 runs (165 atoms): 2,107 to 7,137 s each on 4 vCPUs (AMD EPYC, Intel Xeon).", "r²SCAN relaxation, 128 runs (165 atoms): 450 to 18,720 s each on 16 vCPUs (AMD EPYC, Intel Xeon).", "HSE06 single point, 4 runs (165 atoms): 809 to 3,202 s each on 16 vCPUs (AMD EPYC, Intel Xeon)."]}